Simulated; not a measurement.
{"formula": "CsK2(CO3)2", "space_group": "C2/m", "property": "Bader charges", "method": {"name": "r²SCAN, with Bader's analysis of the density", "program": "our DFT code", "known_error": "In our tests on over 100 crystals, our DFT code's and VASP's mean charges of an element differed by 0.01 e in the median, and by about 0.3 e at most, in perchlorates, where our DFT code's match a calculation with all the electrons."}, "notes": ["A Bader charge is not an oxidation state: in a salt it's usually smaller, and in an alloy it also counts how the atoms share the space.", "Our own script averages the atoms' charges, and gives any maximum of the density on a bond between two like atoms of a non-metal or metalloid to those atoms.", "Electrons between the atoms, as in an electride, count as an atom's unless the density has a maximum there.", "The remaining notes are on the crystal's structure and ground state.", "r²SCAN can give a metal moments that are too large, or that the real one lacks, and can choose the wrong order."], "caution": "The crystal's structure or ground state is in some doubt; see the notes after the results.", "structure": {"cell": {"a": 9.91, "b": 5.318, "c": 8.357, "beta": 113.1}, "sites": [["Cs", "2a", 0, 0, 0], ["K", "4i", 0.182, 0, 0.6204], ["C", "4i", 0.4713, 0, 0.2952], ["O", "4i", 0.3316, 0, 0.2204], ["O", "8j", 0.0425, 0.2922, 0.3319]], "relaxed_in": "r²SCAN", "starting_structure": "a calculated one from the Alexandria database"}, "values": {"mean_charges_e": {"Cs": 0.91, "K": 0.88, "C": 2.37, "O": -1.24}, "mean_basin_volumes_Å3": {"Cs": 37.6, "K": 20.0, "C": 3.2, "O": 17.9}}, "ground_state": {"method": "r²SCAN", "program": "our DFT code", "energy_above_hull_meV_per_atom": 39, "magnetic_order": "ferromagnetic", "kind_of_order_is_decided_in_this_method": false}, "notes_on_the_results": {"notes": ["The basins leave out 5% of the cell, where the density is under 0.001 electrons per bohr³.", "The remaining notes are on the crystal's structure and ground state.", "The crystal's relaxation began in space group P-1 with 11 atoms in the primitive cell, and ended within 0.03 Å of the higher symmetry of space group C2/m.", "The magnetic order is undecided, since a rougher run with opposed spins, which are slight within the atomic spheres, ended near or below parallel spins and wasn't followed up.", "The ground state's Fermi level lies about 0.1 eV above a gap of about 0.5 eV, with 1 electron between them for every 11 atoms, and about 0.2 eV below a gap of about 4.0 eV, with 1 hole between them for every 11 atoms. The crystal's carriers and moments are those of holes in its anions' p bands. A functional without exact exchange spreads such holes too far, and so can a hybrid on the same symmetric structure. A real crystal would probably trap them, on single anions or in bonds between two, and not be a magnetic metal."]}, "run_times": {"this_property": ["Our DFT code, r²SCAN single point with Bader charges (11 atoms, 480 k-points, spin-polarised): 65 s on 16 vCPUs (Intel Xeon)."]}}